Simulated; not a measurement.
{"formula": "MgTeO3·6H2O", "space_group": "R3", "property": "orbital make-up of the electronic states", "method": {"name": "r²SCAN+rVV10, with Löwdin's projections of the states", "program": "our DFT code", "known_error": "In our tests on 61 crystals, our DFT code and VASP agreed within 0.05 eV on a centre and 1 point on a share nine times in ten, but another choice of orbitals often changes a share by 10 to 60% of itself, and typically moves a centre by 0.1 eV, or by 0.3 for an early metal's d and 0.7 for a metal's p."}, "notes": ["Our DFT code projects the states on free atoms' orbitals, made orthogonal by Löwdin's method, and our own script averages over energy, so counts and shares are approximate.", "A shell's centre is the mean energy of the middle 80% of its filled states, over all its element's atoms, and its marks are the means around their 10% and 90% points. Its count includes its share of the bonds, so a formally empty shell has one too.", "What a shell has below the lowest energy that is counted, as in the 2s bands of N, O and F, is left out, so its count can be short.", "Energies are from the valence-band top, and states are counted down to −12 eV, or −17 for Te 5s. A shell may have gaps between its marks, so its centre is a mean and needn't be a level. Weight in a distant band can pull a mark far out, and the centre too.", "The shares of the highest filled and the lowest empty state are means over any states that are degenerate with them. Those within 0.3 eV can differ, since a flatter band nearby can outweigh that state.", "The rest of the states lies in shells that aren't named, such as most elements' outer s, or in no orbital, as between the atoms. Most metals' empty p shells aren't projected on, so their neighbours' counts and shares take in part of that weight.", "These states are calculated without spin–orbit coupling, which would split Te 5p.", "The remaining notes are on the crystal's structure and ground state.", "In a crystal of molecules, the gap in r²SCAN+rVV10 was typically 35 to 45% narrower than by G₀W₀ in our tests."], "values": {"filled_shells": {"H 1s": {"electrons_per_atom": 0.4, "centre_eV": -6.68, "lower_mark_eV": -7.5, "upper_mark_eV": -4.0}, "Te 5s": {"electrons_per_atom": 1.3, "centre_eV": -7.47, "lower_mark_eV": -9.1, "upper_mark_eV": -0.2}, "Te 5p": {"electrons_per_atom": 2.0, "centre_eV": -3.36, "lower_mark_eV": -5.5, "upper_mark_eV": -0.9}, "O 2p": {"electrons_per_atom": 5.1, "centre_eV": -3.15, "lower_mark_eV": -7.2, "upper_mark_eV": -0.7}}, "shares_within_0.3_eV_of_the_valence_band_top_percent": {"O 2p": 74, "Te 5s": 11, "Te 5p": 10, "H 1s": 2, "the rest": 3}, "shares_within_0.3_eV_of_the_conduction_band_bottom_percent": {"Te 5p": 54, "O 2p": 23, "H 1s": 6, "the rest": 17}, "shares_of_the_highest_filled_state_percent": {"O 2p": 73, "Te 5s": 12, "Te 5p": 11, "H 1s": 1, "the rest": 2}, "shares_of_the_lowest_empty_state_percent": {"Te 5p": 53, "O 2p": 22, "H 1s": 7, "the rest": 18}}, "structure": {"cell": {"a": 8.933, "c": 8.767}, "sites": [["Mg", "3a", 0, 0, -0.0015], ["H", "9b", 0.0224, 0.1834, 0.2527], ["H", "9b", 0.0237, 0.4081, 0.7843], ["H", "9b", 0.0307, 0.5541, 0.5062], ["H", "9b", 0.1341, 0.761, 0.4944], ["Te", "3a", 0, 0, 0.5398], ["O", "9b", 0.0078, 0.8131, 0.8669], ["O", "9b", 0.0593, 0.2043, 0.4335], ["O", "9b", 0.1492, 0.476, 0.8088]], "relaxed_in": "r²SCAN+rVV10", "starting_structure": "a calculated one from the Materials Project"}, "ground_state": {"method": "r²SCAN+rVV10", "program": "our DFT code", "energy_above_hull_meV_per_atom": 0, "magnetic_order": "none"}, "run_times": {"this_property": ["Our DFT code, r²SCAN+rVV10 single point with density of states (23 atoms, 5×5×5 k-mesh, 10×10×10 k-mesh for the density of states): 31 s on 16 vCPUs (AMD EPYC)."]}}